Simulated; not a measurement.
{"formula": "Ca2ZrVO6", "space_group": "C2/m", "property": "electric field gradients and quadrupole couplings", "method": {"name": "r²SCAN+U (U = 1 eV on V)", "program": "dft", "known_error": "In our tests on 74 crystals, none a known magnet or with a U, 83 quadrupole couplings lay typically 10% from the measured ones, but small ones can be far off, and in four salts with nearly degenerate d orbitals Fe's Mössbauer splittings were mostly 1.6 to 3 times too large."}, "notes": ["The gradients are for atoms at rest. Vzz is the tensor's principal value of largest size. A coupling is the size of eQVzz/h, for the isotope's tabulated quadrupole moment Q (Stone, IAEA, INDC(NDS)-0833, 2021). A site's number counts its element's sites in the structure's order.", "The gradients are those of the magnetic state, whose order, uneven filling of the orbitals or slight distortion can give a site a gradient or an asymmetry that the structure's symmetry forbids. Where it makes a site's atoms differ, the largest is given. An NQR line leaves out the hyperfine field of that order, which would split it.", "The remaining notes are on the crystal's structure and ground state.", "r²SCAN+U can choose the wrong magnetic order, or give one to a crystal that really has none.", "A U can give moments to a compound with one d electron that really has none, as it does the metal SrVO₃, and VO₂, whose ions really pair."], "caution": "The crystal's structure or ground state is in some doubt; see the notes after the results.", "structure": {"cell": {"a": 9.452, "b": 5.589, "c": 5.56, "beta": 125.61}, "sites": [["Ca", "4i", 0.2485, 0, 0.7282], ["Zr", "2a", 0, 0, 0], ["V", "2d", 0, 0.5, 0.5], ["O", "4i", 0.2656, 0, 0.1681], ["O", "8j", 0.0545, 0.2556, 0.3117]], "relaxed_in": "r²SCAN+U (U = 1 eV on V)", "starting_structure": "a calculated one from the Alexandria database"}, "values": {"sites": {"Ca": {"Vzz_1e21_V_per_m2": -2.08, "asymmetry": 0.33, "isotope": "43Ca", "quadrupole_coupling_size_MHz": 2.05, "highest_NQR_line_MHz": 0.435}, "Zr": {"Vzz_1e21_V_per_m2": 4.91, "asymmetry": 0.72, "isotope": "91Zr", "quadrupole_coupling_size_MHz": 20.9, "highest_NQR_line_MHz": 5.79}, "V": {"Vzz_1e21_V_per_m2": 6.76, "asymmetry": 0.04, "Vzz_axis": "towards a neighbouring O", "isotope": "51V", "quadrupole_coupling_size_MHz": 8.5, "highest_NQR_line_MHz": 1.82}, "O1": {"Vzz_1e21_V_per_m2": -1.63, "asymmetry": 0.76, "isotope": "17O", "quadrupole_coupling_size_MHz": 1.01, "highest_NQR_line_MHz": 0.277}, "O2": {"Vzz_1e21_V_per_m2": 2.05, "asymmetry": 0.35, "isotope": "17O", "quadrupole_coupling_size_MHz": 1.27, "highest_NQR_line_MHz": 0.373}}}, "ground_state": {"method": "r²SCAN+U", "program": "dft", "energy_above_hull_meV_per_atom": 40, "magnetic_order": "antiferromagnetic"}, "notes_on_the_results": {"notes": ["By Löwdin's projections, V's d orbitals hold 3.12 electrons, and dxy + dx²−y² − (dxz + dyz)/2 − dz² is +0.63, with z along the axis of Vzz. These counts move charge from anions to cations, so they compare only between sites with like neighbours, and to about 0.03 electron. A positive imbalance makes Vzz more positive, but uneven p orbitals, which aren't counted, often outweigh it.", "The remaining notes are on the crystal's structure and ground state.", "The electrons with a U may settle in several states, and this is the lowest that a search found in this cell."]}, "run_times": {"this_property": ["r²SCAN+U single point with electric field gradients (20 atoms, 192 k-points, spin-polarised): 82 s on 16 vCPUs (AMD EPYC).", "r²SCAN+U single point (20 atoms, 192 k-points, spin-polarised): 83 s on 16 vCPUs (AMD EPYC).", "Together these used 44 vCPU-minutes."]}}